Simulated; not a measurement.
{"formula": "Ga2AlCrSe6", "space_group": "C2/c", "property": "Bader charges", "method": {"name": "r²SCAN, with Bader's analysis of the density", "program": "our DFT code", "known_error": "In our tests on over 100 crystals, our DFT code's and VASP's mean charges of an element differed by 0.01 e in the median, and by about 0.3 e at most, in perchlorates, where our DFT code's match a calculation with all the electrons."}, "notes": ["A Bader charge is not an oxidation state: in a salt it's usually smaller, and in an alloy it also counts how the atoms share the space.", "Our own script averages the atoms' charges, and gives any maximum of the density on a bond between two like atoms of a non-metal or metalloid to those atoms.", "The remaining notes are on the crystal's structure and ground state.", "r²SCAN can choose the wrong magnetic order, or give one to a crystal that really has none."], "caution": "The crystal's structure or ground state is in some doubt; see the notes after the results.", "structure": {"cell": {"a": 12.277, "b": 11.283, "c": 6.539, "beta": 100.63}, "sites": [["Ga", "8f", 0.1814, 0.0936, 0.2971], ["Al", "4e", 0, 0.7589, 0.25], ["Cr", "4e", 0, 0.4116, 0.25], ["Se", "8f", 0.1103, 0.4137, 0.6224], ["Se", "8f", 0.1228, 0.2676, 0.1004], ["Se", "8f", 0.1291, 0.091, 0.6302]], "relaxed_in": "r²SCAN", "starting_structure": "a calculated one from the Alexandria database"}, "values": {"mean_charges_e": {"Ga": 1.11, "Al": 2.23, "Cr": 1.28, "Se": -0.96}, "mean_basin_volumes_Å3": {"Ga": 14.5, "Al": 5.6, "Cr": 11.1, "Se": 29.5}}, "ground_state": {"method": "r²SCAN", "program": "our DFT code", "energy_above_hull_meV_per_atom": 79, "magnetic_order": "antiferromagnetic"}, "notes_on_the_results": {"notes": ["The remaining notes are on the crystal's structure and ground state.", "Without a U, the gap in r²SCAN of a compound with moments on an open d shell can be several times too narrow."]}, "run_times": {"this_property": ["Our DFT code, r²SCAN single point with Bader charges (40 atoms, 48 k-points, spin-polarised): 3.4 min on 16 vCPUs (AMD EPYC)."]}}